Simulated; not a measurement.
{"material": "amorphous SiO₂/largely crystalline HfO₂ with an oxide layer of 50% Mo and 50% Pr", "family": "dipole layers between amorphous silica and largely crystalline hafnia", "design": {"dopant": "Pr", "codopant": "Mo", "share": 50}, "added_cations_1e14_per_cm2": {"Mo": 3.63, "Pr": 3.63}, "method": "Learned potentials made this structure. NEP89 quenched the two films, and PET-MAD relaxed them, and then, with every mass set to 25 u, melted the middle of the stack at 5000 K, held it at 3200 K for 4.5 ps, cooled it to 1400 K in 9 ps and then to 100 K, and relaxed it. r²SCAN in our DFT code at 500 eV (PAW, Γ point, dipole correction) then relaxed it for up to 12 steps, towards 0.12 eV/Å. Atoms tagged 0 stayed where the potentials put them, and those tagged 2 moved as one body. The undoped stacks' and crystalline oxides' values were calculated beforehand in our DFT code, with the same PAW files. A threshold shift is the vacuum step of a blank, which is the same stack with a layer of HfO₂, less this stack's. The learned potential is poor for open 4f shells, so it melted La in place of Pr, and only the DFT relaxation tells the two apart. There Pr is trivalent, with its 4f electrons held in the core, so their levels are left out of the gap.", "check_against_measurements": "This method missed its check: for six elements, differences between mean shifts were 0.32 V off, where 0.25 was allowed and predicting no change gives 0.44. That supports a large change's direction, and not its size. The other quantities are unchecked. No measured shift was compared for Mo. No measured shift was compared for Pr.", "limits": "There is no silicon channel, gate metal or fixed charge, and the layer was put at the interface by hand. The potentials have no explicit long-range electrostatics. PET-MAD's energies favour large dipoles more than r²SCAN's do, so it probably exaggerates differences between layers. The slab's free faces can set its gap. The melt's height is fixed by an assumed volume for each oxide, which the added thickness mostly repeats.", "note": "This is one small glass. Its step scatters from glass to glass by 0.6 to 1.2 V, depending on the layer, so only the mean of many is a prediction. A state's shares are as our DFT code divides it among the atoms, and another division would give other shares.", "caution": "Some of these results are doubtful; see the notes after them.", "zero_of_the_shifts": "The blank only adds HfO₂ to HfO₂, which should shift nothing, yet its vacuum step lies 0.26 ± 0.05 V from that of the stack with no layer, for an unknown cause. So the zero of these shifts is unsure by about that much, and those from the blank were mostly more negative than the measured ones.", "threshold_shift_of_all_cells_V": {"mean": -0.447, "standard_error": 0.077, "cells": 127, "mean_from_the_stack_with_no_layer": -0.185}, "r2SCAN": {"vacuum_step_hafnia_less_silica_eV": -1.2, "slab_gap_eV": 2.5, "highest_filled_state_shares": {"Si": 0.0, "O": 0.94, "Hf": 0.05, "Mo": 0.0, "Pr": 0.0}, "lowest_empty_state_shares": {"Si": 0.0, "O": 0.37, "Hf": 0.03, "Mo": 0.58, "Pr": 0.02}, "threshold_shift_V": -1.202, "largest_force_left_eV_per_angstrom": 0.111, "dopants": {"Mo": {"effective_coordination_number": 4.05, "oxygen_bond_angstrom": 1.789, "share_of_its_oxygens_on_Si": 0.11, "share_of_its_oxygens_on_Hf": 0.44}, "Pr": {"effective_coordination_number": 5.85, "oxygen_bond_angstrom": 2.43, "share_of_its_oxygens_on_Si": 0.41, "share_of_its_oxygens_on_Hf": 0.32}}, "Si_O_Si_bridges": 42, "oxygens_on_one_Si": 12, "O_O_bonds": 0}, "structure_from_the_learned_potentials": {"cell_angstrom": [10.5, 10.5, 30.0], "elements": "Si O O O O O Si Si Si O O Si O O O O Si O Si O O Si Si O O O Si O O Si O O Si Si O Si O Si O O Si Si Si O O O O O Si O O O O O O O O O Si O O O Si O Si O Si O O O Si O Hf Hf Hf O O O O O O O O O O O O Hf Hf Hf O O Hf Hf Hf O Hf Hf O Hf Hf O O O O O Hf O O O Hf Hf O Hf O O O Hf O Hf O O O O O O O O Hf O O O O O O Hf Hf Hf O Hf O O O O O O O Mo Pr Mo O O O Mo Pr O O O O O Pr Mo O Pr O O O O O O", "tags": "11100010111010010101100000010100011110001100100101010010101101101001010122221122211221111112112221212121112211112111221221111222221221212221112211111111111111111111111111", "positions_angstrom": [[9.341, 6.072, 10.935], [8.328, 5.455, 12.057], [4.403, 10.065, 9.807], [1.648, 9.165, 5.511], [3.771, 7.743, 5.134], [7.476, 1.032, 5.774], [2.536, 3.398, 10.876], [8.667, 5.42, 8.188], [6.791, 5.137, 11.564], [5.085, 9.141, 16.892], [6.607, 3.878, 10.56], [5.131, 8.196, 5.92], [1.272, 2.458, 19.018], [7.151, 5.95, 8.068], [3.136, 3.356, 7.077], [5.97, 5.024, 12.909], [9.757, 3.975, 6.165], [1.951, 6.707, 13.442], [4.71, 3.02, 7.049], [4.145, 3.127, 10.948], [2.074, 4.054, 9.431], [0.182, 9.459, 6.127], [2.316, 7.725, 5.83], [6.136, 0.165, 7.797], [9.752, 8.157, 5.79], [8.655, 4.036, 7.354], [6.038, 0.501, 6.237], [2.038, 9.839, 10.703], [9.465, 2.635, 5.36], [1.123, 5.465, 12.881], [4.958, 1.707, 6.111], [1.26, 6.576, 5.411], [10.224, 6.617, 5.975], [3.459, 9.068, 10.654], [3.635, 5.174, 17.829], [5.525, 2.745, 10.135], [8.795, 7.531, 10.496], [5.891, 5.716, 7.079], [1.317, 1.88, 8.378], [0.708, 3.971, 6.882], [5.93, 10.414, 9.396], [9.8, 0.857, 19.784], [0.189, 0.71, 8.537], [9.818, 6.382, 7.547], [6.333, 6.546, 10.765], [0.458, 9.828, 7.703], [9.933, 0.17, 5.412], [6.207, 1.275, 10.281], [9.016, 1.282, 6.128], [2.223, 4.47, 12.106], [6.062, 6.858, 5.905], [10.392, 0.529, 10.105], [9.345, 1.273, 7.748], [4.539, 5.926, 7.97], [3.489, 7.641, 9.803], [2.402, 7.455, 7.44], [8.853, 1.354, 13.32], [9.585, 5.311, 5.237], [1.082, 0.556, 11.218], [1.79, 2.016, 11.179], [4.741, 8.423, 7.491], [7.184, 8.317, 12.44], [9.801, 4.52, 15.378], [5.104, 2.772, 8.593], [7.252, 7.966, 10.899], [5.697, 9.625, 5.414], [1.774, 3.389, 7.947], [9.199, 5.094, 9.671], [5.662, 4.224, 6.479], [6.857, 9.673, 14.803], [3.788, 7.325, 8.247], [6.832, 9.151, 9.88], [4.427, 4.558, 24.427], [7.928, 9.81, 24.445], [6.177, 1.893, 23.33], [7.927, 0.778, 23.052], [2.633, 7.305, 21.19], [3.781, 8.62, 12.157], [6.179, 8.516, 24.814], [4.428, 3.305, 22.842], [7.931, 8.559, 22.859], [10.27, 3.268, 16.314], [4.392, 2.254, 19.28], [6.175, 5.705, 24.859], [6.174, 0.459, 24.866], [4.147, 7.651, 19.025], [2.897, 4.707, 20.709], [3.154, 8.972, 17.729], [4.522, 8.727, 20.698], [2.625, 6.195, 19.365], [6.167, 7.428, 21.218], [4.427, 0.777, 23.045], [0.9, 3.808, 20.574], [1.018, 1.806, 17.034], [4.427, 9.812, 24.442], [0.927, 0.779, 23.045], [0.927, 4.559, 24.432], [7.862, 3.72, 20.65], [4.43, 8.557, 22.858], [6.051, 1.023, 19.471], [7.926, 4.557, 24.43], [7.474, 2.564, 19.019], [2.677, 0.462, 24.863], [9.71, 7.816, 21.135], [6.247, 9.896, 20.71], [8.675, 8.232, 16.445], [2.679, 7.148, 23.339], [9.674, 3.266, 24.805], [6.2, 2.133, 21.234], [8.789, 0.5, 15.878], [4.55, 3.572, 20.825], [1.07, 8.634, 20.752], [9.68, 8.518, 24.815], [7.795, 8.495, 20.763], [8.587, 10.245, 19.782], [6.925, 6.208, 16.591], [7.928, 6.033, 23.047], [9.676, 1.896, 23.334], [6.126, 4.695, 20.624], [9.679, 7.149, 23.34], [2.679, 5.706, 24.86], [2.71, 8.401, 15.938], [9.607, 2.027, 20.884], [0.65, 0.046, 20.137], [2.642, 2.221, 21.272], [2.678, 3.266, 24.797], [0.923, 3.306, 22.848], [9.678, 0.461, 24.866], [2.677, 1.895, 23.328], [7.927, 3.306, 22.845], [4.333, 10.254, 19.157], [9.677, 5.706, 24.86], [0.929, 6.03, 23.046], [1.591, 8.044, 18.857], [0.928, 8.556, 22.858], [8.436, 9.84, 17.614], [0.927, 9.812, 24.441], [6.178, 7.148, 23.338], [6.176, 3.264, 24.799], [2.684, 0.955, 19.735], [3.8, 5.021, 14.946], [7.99, 7.967, 18.762], [4.429, 6.031, 23.041], [2.677, 8.518, 24.812], [2.178, 0.275, 17.776], [9.61, 4.553, 21.001], [0.687, 0.231, 12.724], [9.733, 0.289, 14.301], [7.732, 2.616, 16.678], [5.221, 9.22, 15.133], [2.788, 9.839, 21.021], [8.272, 4.242, 15.031], [0.259, 4.772, 14.064], [3.91, 4.117, 16.408], [4.19, 6.34, 12.753], [4.074, 10.334, 14.403], [8.282, 5.238, 18.705], [0.928, 5.274, 19.218], [9.727, 5.892, 16.335], [9.702, 9.028, 14.0], [2.005, 9.066, 13.949], [8.333, 6.513, 17.51], [6.838, 0.413, 17.679], [7.83, 7.297, 14.292], [0.815, 0.687, 15.272], [9.783, 1.006, 18.115], [5.455, 3.288, 16.469], [0.266, 6.059, 11.636], [5.283, 7.527, 14.491], [2.61, 2.883, 16.373]]}, "structure_after_r2SCAN": {"cell_angstrom": [10.5, 10.5, 30.0], "elements": "Si O O O O O Si Si Si O O Si O O O O Si O Si O O Si Si O O O Si O O Si O O Si Si O Si O Si O O Si Si Si O O O O O Si O O O O O O O O O Si O O O Si O Si O Si O O O Si O Hf Hf Hf O O O O O O O O O O O O Hf Hf Hf O O Hf Hf Hf O Hf Hf O Hf Hf O O O O O Hf O O O Hf Hf O Hf O O O Hf O Hf O O O O O O O O Hf O O O O O O Hf Hf Hf O Hf O O O O O O O Mo Pr Mo O O O Mo Pr O O O O O Pr Mo O Pr O O O O O O", "tags": "11100010111010010101100000010100011110001100100101010010101101101001010122221122211221111112112221212121112211112111221221111222221221212221112211111111111111111111111111", "positions_angstrom": [[9.307, 6.06, 10.926], [8.29, 5.447, 12.045], [4.373, 10.1, 9.765], [1.648, 9.165, 5.511], [3.771, 7.743, 5.134], [7.476, 1.032, 5.774], [2.568, 3.443, 10.856], [8.667, 5.42, 8.188], [6.755, 5.098, 11.559], [5.191, 9.339, 16.864], [6.638, 3.856, 10.52], [5.131, 8.196, 5.92], [1.369, 2.644, 18.932], [7.151, 5.95, 8.068], [3.136, 3.356, 7.077], [5.88, 4.912, 12.85], [9.757, 3.975, 6.165], [1.969, 6.81, 13.37], [4.71, 3.02, 7.049], [4.158, 3.115, 10.928], [2.088, 4.08, 9.411], [0.182, 9.459, 6.127], [2.316, 7.725, 5.83], [6.136, 0.165, 7.797], [9.752, 8.157, 5.79], [8.655, 4.036, 7.354], [6.038, 0.501, 6.237], [2.021, 9.894, 10.636], [9.465, 2.635, 5.36], [1.169, 5.547, 12.814], [4.958, 1.707, 6.111], [1.26, 6.576, 5.411], [10.224, 6.617, 5.975], [3.435, 9.11, 10.62], [3.744, 5.347, 17.756], [5.542, 2.731, 10.128], [8.734, 7.502, 10.465], [5.891, 5.716, 7.079], [1.317, 1.88, 8.378], [0.708, 3.971, 6.882], [5.916, 10.409, 9.387], [9.918, 1.046, 19.692], [0.189, 0.71, 8.537], [9.818, 6.382, 7.547], [6.275, 6.518, 10.774], [0.458, 9.828, 7.703], [9.933, 0.17, 5.412], [6.212, 1.256, 10.281], [9.016, 1.282, 6.128], [2.288, 4.573, 12.044], [6.062, 6.858, 5.905], [10.379, 0.57, 10.109], [9.345, 1.273, 7.748], [4.539, 5.926, 7.97], [3.486, 7.663, 9.802], [2.402, 7.455, 7.44], [8.956, 1.464, 13.217], [9.585, 5.311, 5.237], [1.096, 0.618, 11.189], [1.777, 2.089, 11.171], [4.741, 8.423, 7.491], [7.118, 8.315, 12.406], [9.855, 4.66, 15.295], [5.104, 2.772, 8.593], [7.198, 7.94, 10.88], [5.697, 9.625, 5.414], [1.774, 3.389, 7.947], [9.209, 5.078, 9.662], [5.662, 4.224, 6.479], [6.911, 9.679, 14.782], [3.788, 7.325, 8.247], [6.771, 9.11, 9.847], [4.568, 4.789, 24.361], [8.068, 10.041, 24.379], [6.318, 2.124, 23.264], [8.068, 1.009, 22.987], [2.769, 7.523, 21.124], [3.746, 8.703, 12.135], [6.32, 8.747, 24.748], [4.569, 3.536, 22.776], [8.072, 8.791, 22.794], [10.297, 3.403, 16.249], [4.518, 2.467, 19.217], [6.316, 5.936, 24.794], [6.315, 0.69, 24.8], [4.274, 7.85, 18.964], [3.05, 4.93, 20.635], [3.276, 9.169, 17.666], [4.649, 8.936, 20.632], [2.759, 6.396, 19.295], [6.295, 7.648, 21.155], [4.568, 1.008, 22.979], [1.044, 4.008, 20.493], [1.112, 1.961, 16.954], [4.567, 10.043, 24.376], [1.068, 1.01, 22.98], [1.068, 4.79, 24.366], [8.006, 3.912, 20.568], [4.57, 8.788, 22.792], [6.167, 1.225, 19.409], [8.066, 4.788, 24.364], [7.607, 2.746, 18.942], [2.818, 0.693, 24.797], [9.848, 8.032, 21.076], [6.379, 10.102, 20.639], [8.894, 8.412, 16.415], [2.82, 7.379, 23.273], [9.814, 3.497, 24.74], [6.336, 2.347, 21.164], [8.796, 0.662, 15.782], [4.697, 3.788, 20.757], [1.207, 8.845, 20.689], [9.821, 8.749, 24.75], [7.927, 8.7, 20.698], [8.712, 10.431, 19.71], [7.062, 6.441, 16.542], [8.068, 6.264, 22.981], [9.817, 2.127, 23.268], [6.276, 4.9, 20.538], [9.819, 7.38, 23.274], [2.82, 5.937, 24.794], [2.907, 8.521, 15.885], [9.722, 2.209, 20.796], [0.771, 0.242, 20.05], [2.767, 2.447, 21.196], [2.819, 3.497, 24.732], [1.063, 3.537, 22.782], [9.819, 0.692, 24.801], [2.818, 2.126, 23.262], [8.067, 3.537, 22.779], [4.449, 10.459, 19.108], [9.818, 5.937, 24.794], [1.07, 6.262, 22.98], [1.72, 8.243, 18.796], [1.068, 8.787, 22.792], [8.526, 10.015, 17.555], [1.068, 10.044, 24.375], [6.319, 7.379, 23.272], [6.317, 3.495, 24.733], [2.804, 1.165, 19.668], [3.832, 5.182, 14.892], [8.086, 8.145, 18.699], [4.569, 6.262, 22.976], [2.818, 8.749, 24.746], [2.304, 0.471, 17.698], [9.756, 4.736, 20.93], [0.764, 0.295, 12.71], [9.776, 0.394, 14.237], [7.821, 2.767, 16.608], [5.246, 9.27, 15.097], [2.91, 10.064, 20.967], [8.32, 4.421, 14.952], [0.343, 4.81, 13.991], [4.004, 4.278, 16.347], [4.251, 6.443, 12.766], [4.135, 10.384, 14.316], [8.443, 5.389, 18.608], [1.066, 5.472, 19.141], [9.832, 6.071, 16.183], [9.733, 9.123, 13.931], [2.044, 9.149, 13.902], [8.491, 6.697, 17.453], [6.93, 0.593, 17.622], [7.912, 7.454, 14.319], [0.848, 0.771, 15.239], [9.886, 1.171, 18.02], [5.574, 3.497, 16.394], [0.24, 6.104, 11.61], [5.352, 7.555, 14.497], [2.71, 3.036, 16.313]]}, "notes_on_the_results": {"known_limit": "Where our DFT code holds a lanthanide's 4f shell in the core, it uses pslibrary's PAW files with an added f projector. That projector was set by agreement with VASP, so a repeat in VASP isn't wholly independent. "}, "run_times": ["melt and quench of 2 cells with the learned potential PET-MAD, 64 runs (170 atoms): 4,188 to 8,327 s each on 4 vCPUs (AMD EPYC).", "r²SCAN relaxation in our DFT code, 128 runs (170 atoms): 178 to 1,289 s each on 16 vCPUs (AMD EPYC, Intel Xeon).", "HSE06 single point in our DFT code, 4 runs (170 atoms): 519 to 1,327 s each on 16 vCPUs (AMD EPYC, Intel Xeon)."]}